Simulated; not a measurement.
{"formula": "Rb2AmTa2O7", "space_group": "I4/mmm", "property": "magnetic ground state among collinear orders", "method": {"name": "r²SCAN", "program": "dft", "known_error": "On compounds of Ce, Yb and the actinides in our tests, it told rightly whether a magnet has a net moment or is an antiferromagnet in 29 of 41, and gave moments to 30 of 43 that have no magnetic order."}, "notes": ["The moments are spins alone, and a site's is that within a sphere whose radius is about 0.4 of its atom's shortest bond.", "The values with spin–orbit coupling rest on a further run, with no atom moved and the spins started along c. All the others leave it out.", "Nearly all the compounds of Am from which the hull is built are copies of like elements' compounds, so a missing competing phase is likelier than usual.", "A partly filled 5f shell has several states in r²SCAN, and a calculation can end in one that is up to 0.1 eV per atom above the lowest, with another gap and another ranking of the magnetic orders. In our tests against measurement, r²SCAN bound trivalent americium too weakly, by about 0.8 eV for each Am atom, and tetravalent by 0.4. So it can make americium divalent where it really isn't.", "The moments on americium are the spins alone, without the orbital moment. In trivalent americium, the usual kind, the orbital moment cancels the spin, so americium may really have no moment.", "r²SCAN puts the filled 5f levels of americium too high and the empty ones too low, which can close a gap.", "The ground state's two gaps alone don't show whether spin–orbit coupling has inverted the bands.", "Without a U, r²SCAN can turn an insulating oxide or halide with moments into a metal.", "r²SCAN can give a metal moments that are too large, or that the real one lacks, and can choose the wrong order."], "caution": "Some of these results are doubtful; see the notes after them.", "values": {"magnetic_order": "antiferromagnetic", "kind_of_order_is_decided_in_this_method": true, "net_moment_μB_per_formula_unit": 0.0, "site_moments_μB": {"Am": [6.31, -6.31]}, "with_spin_orbit": {"sizes_of_spin_moments_μB": {"Am": 6.09}}, "without_it_on_the_same_k_points": {"sizes_of_spin_moments_μB": {"Am": 6.31}}, "list_of_orders": [{"order": "the ground state's order (spins opposed in all of the Am–Am pairs at 4.00 Å, none at 5.66 Å and half at 11.62 Å)", "energy_meV_per_magnetic_atom": -10.0}, {"order": "parallel spins", "energy_meV_per_magnetic_atom": 0}, {"order": "spins opposed in none of the Am–Am pairs at 4.00 Å, none at 5.66 Å and all at 11.62 Å", "energy_meV_per_magnetic_atom": 0.2}, {"order": "spins opposed in half of the Am–Am pairs at 4.00 Å, all at 5.66 Å and half at 11.62 Å", "energy_meV_per_magnetic_atom": 13.4}]}, "structure": {"cell": {"a": 4.004, "c": 22.549}, "sites": [["Rb", "4e", 0, 0, 0.1929], ["Am", "2a", 0, 0, 0], ["Ta", "4e", 0, 0, 0.4071], ["O", "2b", 0, 0, 0.5], ["O", "4e", 0, 0, 0.3249], ["O", "8g", 0, 0.5, 0.0833]], "relaxed_in": "r²SCAN", "starting_structure": "a guess, made by putting other elements into another crystal's structure, with its cell estimated from like compounds, by learned potentials and a fit to DFT's volumes"}, "ground_state": {"method": "r²SCAN", "program": "dft", "energy_above_hull_meV_per_atom": 0}, "notes_on_the_results": {"notes": ["By their coarse meshes of k-points, the list's energies can be several meV off.", "Spins are opposed in all of the Am–Am pairs at 4.00 Å and in none at 5.66 Å. The spins form alternating (110) layers, 2.8 Å apart. The pairs that O bridges at over 140° are Am–O–Am at 5.66 Å (180°), all parallel.", "This is the lowest state found from ten collinear starts. The list's distances and energies, per Am, are from rougher runs with fewer k-points, on the structure relaxed from parallel spins. With the full k-points, and relaxed only where that promised a gain, this state lies 6.0 meV per Am below parallel spins. Relaxing this order promised next to no gain, so its structure is the one to which the parallel start relaxed."]}}